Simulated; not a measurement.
{"formula": "Fe3Al4", "space_group": "I4/mmm", "property": "optical response and colour of a metal", "method": {"name": "r²SCAN", "program": "dft", "known_error": "In our tests on 21 metals, its reflectance near 633 nm missed the measured one by 4 percentage points in the median, but by 19 to 28 in copper, TiN and AuAl₂, and in an earlier test by 38 in VN."}, "notes": ["The spectrum is that of independent particles, without local fields or spin–orbit coupling. The free electrons' damping isn't calculated, but taken as 0.1 eV. The transitions between bands are smeared by 0.1 eV, and their lifetimes, which would smooth peaks and dips, are left out.", "A reflectance is a flat surface's at normal incidence, and the colour is that of its mirror reflection in daylight. They and ε are means over polarisations. The film is free-standing and has that mean ε, and the sunlight is AM1.5G. The sphere is far smaller than the wavelength, and a value for a range is a mean over photon energy.", "These are the figures of the magnetic order that is given, and can change much with that order. The plasma energy and colour can be far off if the moments are false.", "The lowest plasmon is taken as the first energy at which ε₁ rises through zero with an ε₂ under 2, or under 5 if that zero is sharp. The strongest peak of energy loss can lie far higher. Over 8 eV ε₁ often grazes zero, so the plasmon can be many eV wide, and another zero could have counted. Its energy hasn't been tested against measurement.", "The remaining notes are on the crystal's structure and ground state.", "r²SCAN puts the magnetic metals Cr, Fe and Co too low in energy beside many of their compounds, so one that has been made can seem unstable, most of all where that element is among its competing phases.", "r²SCAN can give a metal moments that are too large, or that the real one lacks, and can choose the wrong order."], "caution": "The crystal's structure or ground state is in some doubt; see the notes after the results.", "values": {"unscreened_plasma_energy_of_free_electrons_eV": 3.6, "least_unscreened_plasma_energy_over_polarisations_eV": 3.34, "polarisation_of_plasmon_and_onset": "across c", "lowest_plasmon_eV": 19.37, "interband_onset_eV": null, "reflectance_percent": {"450 nm": 51, "550 nm": 49, "633 nm": 51, "650 nm": 51}, "permittivity_at_633_nm": {"ε1": 10, "ε2": 20}, "interband_ε2": {"0.5 eV": 18, "0.75 eV": 18, "1 eV": 18, "1.25 eV": 18, "1.5 eV": 19, "2 eV": 20, "3 eV": 19, "5 eV": 13}, "colour_CIELAB": {"L*": 76, "a*": 0, "b*": 0, "C*": 0}, "sunlight_absorbed_by_an_opaque_piece_percent": 50, "daylight_through_a_10_nm_film_percent": 21, "width_of_hyperbolic_range_eV": 0.0, "absorption_of_a_small_sphere_in_water_um2_per_um3": {"400 to 700 nm": 10, "700 to 1350 nm": 4.2}, "mean_interband_ε2_from_800_to_2500_nm": 18}, "structure": {"cell": {"a": 3.006, "c": 19.705}, "sites": [["Fe", "2a", 0, 0, 0], ["Fe", "4e", 0, 0, 0.2826], ["Al", "4e", 0, 0, 0.1501], ["Al", "4e", 0, 0, 0.4345]], "relaxed_in": "r²SCAN", "starting_structure": "a calculated one from the Alexandria database"}, "ground_state": {"method": "r²SCAN", "program": "dft", "energy_above_hull_meV_per_atom": 55, "magnetic_order": "ferromagnetic", "kind_of_order_is_decided_in_this_method": false}, "notes_on_the_results": {"notes": ["The free electrons' plasma energy is 3.60 eV (3.7 across c and 3.3 along c). The plasmon is given for light polarised across c, where the crystal conducts best. That polarisation's ε₁ first rises through zero at 0.69 eV, but with an ε₂ of 20 that is too damped to count as a plasmon. The lowest zero that is sharp, or has little loss, is the plasmon at 19.37 eV.", "Up to 8 eV, the mean ε₂ of the transitions between bands has a local peak of 23 at 2.5 eV. For light polarised across c, the ε₂ of the transitions between bands is already over 1 at 0.3 eV, the lowest energy that is looked at, so no onset is given. A clear window, in which it stays under 1 just above the plasmon, is looked for only where the plasmon lies under 5 eV.", "At 633 nm, depending on the polarisation, it reflects 53% across c and 47% along c, a contrast of 6 points.", "The absorption of a small sphere of it in water has no strong, clear peak between 0.5 and 5 eV, but rises to 40 μm² per μm³ by 5 eV. The sphere's plasmon needs ε₁ near −3.5 and a small ε₂.", "From 3.57 eV to 4.20 eV, ε₁ is negative for one polarisation and positive for another, and that is the widest of several such stretches. But to count as hyperbolic it has to be larger in size than ε₂ in both, and no such range is 0.05 eV wide. Within that stretch it comes nearest at 3.92 eV, where ε is 4.4 + 16i across c and −1.9 + 16i along c.", "The remaining notes are on the crystal's structure and ground state.", "The crystal lies 55 meV per atom above another structure of this formula, one built by analogy with a form of Fe₃Ga₄, in space group C2/m.", "The magnetic order is undecided, since the lowest states are too close to rank with confidence."]}, "run_times": {"this_property": ["r²SCAN single point with independent-particle optics (7 atoms, 1,024 k-points, 44 empty bands, k·p interpolation between the k-points, spin-polarised): 11 min on 4 vCPUs (AMD EPYC)."]}}